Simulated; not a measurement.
{"material": "amorphous SiO₂/largely crystalline HfO₂ with an oxide layer of Al, at 10.9×10¹⁴ cations/cm²", "family": "thinner and thicker dipole layers between amorphous silica and largely crystalline hafnia", "design": {"dopant": "Al", "codopant": null, "share": 50, "cations": 12}, "added_cations_1e14_per_cm2": {"Al": 10.88}, "method": "Learned potentials made this structure. NEP89 quenched the two films, and PET-MAD relaxed them, and then, with every mass set to 25 u, melted the middle of the stack at 5000 K, held it at 3200 K for 4.5 ps, cooled it to 1400 K in 9 ps and then to 100 K, and relaxed it. r²SCAN at 500 eV (PAW, Γ point, dipole correction) then relaxed it for up to 12 steps, towards 0.12 eV/Å. Atoms tagged 0 stayed where the potentials put them, and those tagged 2 moved as one body. The undoped stacks' and crystalline oxides' values were calculated beforehand in the DFT code, with the same PAW files. A threshold shift is the vacuum step of a blank, which is the same stack with a layer of HfO₂, less this stack's. The blank's layer has as many cations as this one. What HSE06 adds to the blank is taken from a blank with eight. No cell was tested for whether bonds still join the silica to the hafnia.", "check_against_measurements": "At this dose the method failed its check. With La, Al and Y, mean shifts from the blank were 0.37 V off, where predicting no shift gives 0.29, though the three came out in the measured order. From the stack with no layer, which wasn't the check's zero, they were 0.20 V off. The measured values were interpolated or scaled from other doses, and the other elements and quantities are unchecked at this one. Measured with Al alone, in other stacks: +40 mV for each 10¹⁴/cm² (Suarez-Segovia et al., IEEE Electron Device Letters), and +0.12 V for 0.56 nm of its oxide (Zheng et al., IEEE Transactions on Electron Devices, 2022).", "limits": "There is no silicon channel, gate metal or fixed charge, and the layer was put at the interface by hand. The potentials have no explicit long-range electrostatics. PET-MAD's energies favour large dipoles more than r²SCAN's do, so it probably exaggerates differences between layers. The slab's free faces can set its gap. The melt's height is fixed by an assumed volume for each oxide, which the added thickness mostly repeats.", "note": "This is one small glass. Its step scatters from glass to glass by 0.6 to 1.2 V, depending on the layer, so only the mean of many is a prediction. A state's shares are as the DFT code divides it among the atoms, and another division would give other shares.", "zero_of_the_shifts": "The blank only adds HfO₂ to HfO₂, which should shift nothing, yet its vacuum step lies 0.41 ± 0.05 V from that of the stack with no layer, for an unknown cause. So the zero of these shifts is unsure by about that much, and those from the blank were mostly more negative than the measured ones.", "threshold_shift_of_all_cells_V": {"mean": 0.295, "standard_error": 0.088, "cells": 125, "mean_from_the_stack_with_no_layer": 0.718}, "r2SCAN": {"vacuum_step_hafnia_less_silica_eV": -1.625, "slab_gap_eV": 4.188, "highest_filled_state_shares": {"O": 0.95, "Si": 0.01, "Hf": 0.01, "Al": 0.03}, "lowest_empty_state_shares": {"O": 0.4, "Si": 0.0, "Hf": 0.6, "Al": 0.0}, "threshold_shift_V": 0.1, "largest_force_left_eV_per_angstrom": 0.056, "dopants": {"Al": {"effective_coordination_number": 3.96, "oxygen_bond_angstrom": 1.783, "share_of_its_oxygens_on_Si": 0.29, "share_of_its_oxygens_on_Hf": 0.52}}, "Si_O_Si_bridges": 43, "oxygens_on_one_Si": 10, "O_O_bonds": 0}, "structure_from_the_learned_potentials": {"cell_angstrom": [10.5, 10.5, 29.0], "elements": "O O Si Si O O O O O Si O O O Si Si Si O O Si O Si O O Si O Si O Si O O O O O O O Si Si O Si O Si Si Si O O O Si Si O Si O O O O Si O O Si O O O O O O Si O O O O O Si O Hf O O O O Hf Hf Hf O O O O O Hf O Hf O Hf O O O O Hf Hf O O Hf O O O Hf Hf Hf O O O O Hf O O Hf O O Hf Hf O O O O O O O O Hf O Hf O O O O Hf O O O Hf Hf O Hf O O Hf O O O Al Al O Al O Al Al Al O Al O Al Al O O O Al O O Al Al O O O O O O O", "tags": "010111000101001111101011001110110110000000100001010000011011101101010011221212221111212121112222121211121222112221121122122111121112122122211212111111111111111111111111111111", "positions_angstrom": [[4.548, 9.423, 6.089], [9.953, 3.584, 9.076], [1.286, 8.733, 8.698], [0.792, 2.738, 9.438], [4.011, 1.96, 12.92], [3.328, 1.44, 10.43], [8.358, 1.677, 8.26], [8.595, 7.397, 7.553], [8.01, 4.345, 7.365], [4.671, 7.056, 9.949], [7.079, 8.586, 5.6], [0.736, 1.867, 10.773], [4.397, 6.359, 8.476], [4.321, 5.8, 6.98], [5.895, 9.938, 10.539], [3.519, 0.787, 11.873], [8.969, 8.609, 9.851], [5.692, 6.747, 15.429], [8.472, 5.214, 11.404], [0.946, 1.65, 8.242], [9.364, 7.263, 9.046], [2.76, 8.645, 8.011], [6.13, 0.812, 9.616], [5.845, 4.387, 11.108], [8.089, 6.135, 5.373], [7.242, 4.876, 6.02], [7.264, 9.735, 11.36], [3.566, 2.749, 9.553], [4.78, 10.286, 11.706], [6.336, 0.711, 5.118], [5.44, 8.521, 9.823], [3.356, 7.293, 10.893], [6.229, 2.314, 7.157], [4.57, 7.523, 13.22], [3.356, 5.2, 12.453], [0.662, 1.818, 6.631], [0.393, 9.435, 6.024], [3.767, 2.085, 8.091], [6.037, 2.273, 5.559], [2.039, 2.406, 6.055], [8.977, 3.139, 7.828], [6.831, 1.205, 8.157], [0.87, 0.282, 11.102], [0.237, 0.528, 5.725], [6.647, 10.227, 7.536], [4.456, 2.57, 5.418], [3.451, 2.866, 6.674], [8.817, 9.283, 11.316], [1.895, 8.942, 5.582], [3.244, 6.831, 12.484], [9.952, 2.892, 6.546], [6.951, 3.549, 5.048], [3.434, 4.455, 6.956], [9.718, 8.455, 5.43], [8.378, 7.651, 5.965], [4.828, 3.549, 10.15], [2.175, 3.615, 9.529], [3.227, 8.516, 6.437], [9.837, 0.019, 11.476], [9.462, 4.422, 12.449], [5.175, 1.881, 15.195], [3.613, 6.975, 6.109], [5.664, 3.725, 12.698], [5.538, 5.936, 10.761], [6.135, 9.835, 6.039], [9.023, 6.022, 10.06], [0.512, 7.299, 8.875], [7.595, 6.197, 12.351], [0.296, 9.447, 7.637], [5.799, 5.492, 6.414], [5.425, 8.043, 14.51], [1.346, 9.683, 10.0], [1.411, 0.211, 22.423], [5.246, 8.966, 21.943], [6.281, 1.914, 18.282], [0.043, 0.215, 23.895], [9.174, 7.195, 19.953], [9.248, 1.961, 23.523], [1.41, 7.211, 22.421], [9.248, 8.96, 23.525], [2.06, 0.189, 12.25], [5.883, 6.208, 18.102], [3.78, 0.98, 17.014], [3.382, 8.865, 18.358], [5.291, 7.214, 23.902], [7.631, 7.274, 18.609], [8.103, 0.211, 23.951], [5.164, 5.562, 19.904], [2.523, 1.961, 22.139], [10.034, 5.265, 19.73], [3.39, 5.076, 19.213], [3.568, 3.965, 14.93], [0.044, 7.214, 23.896], [8.103, 3.712, 23.95], [3.996, 8.96, 23.526], [6.66, 7.212, 22.428], [1.222, 7.42, 20.188], [10.496, 5.467, 21.938], [2.475, 0.287, 18.535], [7.771, 1.962, 22.139], [3.893, 0.156, 20.025], [3.244, 6.146, 16.755], [7.447, 3.663, 17.531], [1.411, 3.712, 22.422], [4.93, 8.957, 19.824], [8.102, 7.21, 23.952], [5.292, 0.213, 23.9], [7.772, 5.462, 22.138], [0.877, 9.368, 18.083], [5.05, 1.905, 19.879], [7.774, 8.961, 22.139], [5.292, 3.713, 23.902], [3.995, 5.461, 23.528], [1.076, 3.603, 20.199], [9.048, 3.504, 19.776], [3.996, 1.96, 23.528], [7.458, 0.245, 18.37], [6.504, 7.189, 20.339], [10.496, 8.966, 21.939], [5.245, 5.466, 21.944], [6.38, 8.963, 18.422], [0.043, 3.713, 23.894], [2.85, 3.712, 23.95], [6.407, 0.246, 20.251], [3.219, 2.344, 19.226], [10.229, 1.904, 19.751], [6.035, 3.75, 20.228], [6.66, 0.21, 22.428], [8.681, 1.962, 17.596], [3.932, 7.226, 20.151], [1.003, 5.402, 18.379], [2.851, 0.211, 23.95], [2.526, 6.962, 18.675], [10.496, 1.966, 21.937], [2.524, 8.962, 22.135], [1.143, 0.22, 20.274], [9.247, 5.461, 23.524], [6.659, 3.712, 22.428], [5.244, 1.967, 21.944], [9.61, 4.361, 14.478], [8.918, 8.725, 17.872], [2.85, 7.211, 23.949], [10.308, 8.964, 19.779], [2.523, 5.462, 22.137], [9.078, 0.189, 19.686], [7.399, 4.105, 10.791], [4.093, 2.804, 16.338], [0.66, 6.98, 14.446], [6.802, 0.027, 16.38], [5.068, 0.27, 15.993], [5.391, 4.002, 16.922], [10.055, 1.61, 16.503], [7.756, 10.308, 14.897], [10.252, 9.092, 16.703], [9.216, 8.412, 12.588], [5.868, 2.013, 13.578], [10.392, 2.709, 15.239], [2.237, 3.802, 18.794], [4.992, 5.751, 16.634], [0.72, 1.537, 17.939], [0.95, 5.266, 15.009], [8.402, 5.394, 18.252], [3.903, 3.809, 13.242], [7.078, 8.56, 14.27], [1.871, 7.241, 13.207], [2.335, 4.828, 15.937], [8.212, 7.345, 13.473], [9.454, 10.477, 15.819], [7.233, 0.994, 13.737], [2.529, 3.495, 17.061], [9.402, 6.481, 14.418], [0.667, 8.098, 15.722], [4.698, 9.336, 15.121], [8.044, 4.077, 15.74]]}, "structure_after_r2SCAN": {"cell_angstrom": [10.5, 10.5, 29.0], "elements": "O O Si Si O O O O O Si O O O Si Si Si O O Si O Si O O Si O Si O Si O O O O O O O Si Si O Si O Si Si Si O O O Si Si O Si O O O O Si O O Si O O O O O O Si O O O O O Si O Hf O O O O Hf Hf Hf O O O O O Hf O Hf O Hf O O O O Hf Hf O O Hf O O O Hf Hf Hf O O O O Hf O O Hf O O Hf Hf O O O O O O O O Hf O Hf O O O O Hf O O O Hf Hf O Hf O O Hf O O O Al Al O Al O Al Al Al O Al O Al Al O O O Al O O Al Al O O O O O O O", "tags": "010111000101001111101011001110110110000000100001010000011011101101010011221212221111212121112222121211121222112221121122122111121112122122211212111111111111111111111111111111", "positions_angstrom": [[4.548, 9.423, 6.089], [9.92, 3.575, 9.093], [1.286, 8.733, 8.698], [0.737, 2.705, 9.456], [3.879, 2.11, 12.71], [3.247, 1.347, 10.328], [8.358, 1.677, 8.26], [8.595, 7.397, 7.553], [8.01, 4.345, 7.365], [4.529, 7.133, 9.902], [7.079, 8.586, 5.6], [0.634, 1.827, 10.785], [4.397, 6.359, 8.476], [4.321, 5.8, 6.98], [5.862, 9.97, 10.537], [3.461, 0.8, 11.809], [8.994, 8.6, 9.86], [5.385, 6.777, 15.074], [8.327, 5.227, 11.216], [0.946, 1.65, 8.242], [9.371, 7.278, 9.011], [2.76, 8.645, 8.011], [6.121, 0.832, 9.615], [5.707, 4.482, 11.027], [8.089, 6.135, 5.373], [7.242, 4.876, 6.02], [7.241, 9.69, 11.32], [3.489, 2.717, 9.539], [4.774, 10.358, 11.72], [6.336, 0.711, 5.118], [5.335, 8.576, 9.829], [3.102, 7.366, 10.655], [6.229, 2.314, 7.157], [4.161, 7.62, 12.979], [3.016, 5.268, 12.227], [0.662, 1.818, 6.631], [0.393, 9.435, 6.024], [3.767, 2.085, 8.091], [6.037, 2.273, 5.559], [2.039, 2.406, 6.055], [8.977, 3.139, 7.828], [6.831, 1.205, 8.157], [0.828, 0.249, 11.126], [0.237, 0.528, 5.725], [6.647, 10.227, 7.536], [4.456, 2.57, 5.418], [3.451, 2.866, 6.674], [8.792, 9.23, 11.328], [1.895, 8.942, 5.582], [2.87, 6.892, 12.228], [9.952, 2.892, 6.546], [6.951, 3.549, 5.048], [3.434, 4.455, 6.956], [9.718, 8.455, 5.43], [8.378, 7.651, 5.965], [4.704, 3.562, 10.146], [2.109, 3.584, 9.564], [3.227, 8.516, 6.437], [9.832, -0.073, 11.59], [9.28, 4.408, 12.245], [4.92, 1.979, 14.997], [3.613, 6.975, 6.109], [5.511, 3.897, 12.62], [5.31, 6.016, 10.788], [6.135, 9.835, 6.039], [8.971, 6.007, 9.934], [0.512, 7.299, 8.875], [7.417, 6.212, 12.123], [0.296, 9.447, 7.637], [5.799, 5.492, 6.414], [5.07, 8.118, 14.229], [1.303, 9.685, 9.998], [0.9, 0.268, 21.997], [4.735, 9.022, 21.518], [5.923, 1.939, 17.915], [-0.469, 0.272, 23.47], [8.688, 7.269, 19.559], [8.737, 2.017, 23.098], [0.899, 7.268, 21.996], [8.737, 9.016, 23.1], [2.036, 0.179, 12.253], [5.374, 6.381, 17.727], [3.452, 1.054, 16.727], [2.932, 8.926, 17.951], [4.78, 7.271, 23.476], [7.158, 7.351, 18.203], [7.592, 0.267, 23.526], [4.682, 5.606, 19.47], [2.012, 2.018, 21.714], [9.565, 5.36, 19.276], [2.889, 5.133, 18.835], [3.352, 4.093, 14.68], [-0.468, 7.271, 23.471], [7.591, 3.768, 23.525], [3.484, 9.016, 23.101], [6.148, 7.268, 22.002], [0.735, 7.445, 19.764], [9.984, 5.524, 21.513], [2.046, 0.336, 18.172], [7.26, 2.018, 21.714], [3.443, 0.205, 19.647], [2.87, 6.216, 16.375], [7.129, 3.635, 17.297], [0.899, 3.768, 21.997], [4.462, 8.993, 19.406], [7.591, 7.267, 23.527], [4.78, 0.27, 23.475], [7.26, 5.519, 21.713], [0.438, 9.423, 17.707], [4.608, 1.947, 19.465], [7.262, 9.017, 21.714], [4.78, 3.77, 23.476], [3.484, 5.517, 23.102], [0.555, 3.657, 19.757], [8.538, 3.568, 19.202], [3.485, 2.017, 23.103], [7.06, 0.252, 18.028], [6.018, 7.253, 19.93], [9.985, 9.022, 21.514], [4.734, 5.523, 21.519], [5.916, 9.037, 18.008], [-0.469, 3.769, 23.469], [2.339, 3.769, 23.525], [5.938, 0.282, 19.855], [2.775, 2.42, 18.875], [9.753, 1.942, 19.292], [5.58, 3.803, 19.816], [6.149, 0.267, 22.003], [8.374, 1.881, 17.298], [3.449, 7.275, 19.736], [0.526, 5.466, 17.931], [2.34, 0.268, 23.525], [2.07, 7.026, 18.247], [9.984, 2.023, 21.512], [2.013, 9.018, 21.71], [0.684, 0.284, 19.867], [8.736, 5.518, 23.099], [6.148, 3.768, 22.002], [4.733, 2.023, 21.518], [9.306, 4.339, 14.253], [8.48, 8.806, 17.478], [2.339, 7.268, 23.524], [9.849, 9.009, 19.382], [2.012, 5.518, 21.712], [8.626, 0.216, 19.382], [7.222, 4.171, 10.586], [3.77, 2.88, 16.086], [0.23, 7.015, 14.095], [6.489, 0.072, 16.028], [4.749, 0.346, 15.719], [5.037, 4.081, 16.727], [9.708, 1.591, 16.135], [7.446, 10.362, 14.561], [9.855, 9.097, 16.323], [9.08, 8.314, 12.614], [5.678, 2.189, 13.431], [10.136, 2.696, 14.921], [1.772, 3.841, 18.402], [4.615, 5.785, 16.255], [0.363, 1.585, 17.56], [0.632, 5.296, 14.614], [7.94, 5.512, 17.833], [3.695, 3.938, 13.001], [6.726, 8.619, 13.974], [1.45, 7.295, 12.851], [1.994, 4.886, 15.57], [7.866, 7.32, 13.348], [9.126, 10.484, 15.412], [7.009, 1.133, 13.471], [2.144, 3.547, 16.687], [8.969, 6.426, 14.356], [0.322, 8.076, 15.421], [4.36, 9.407, 14.863], [7.716, 3.942, 15.482]]}, "run_times": ["melt and quench of 2 cells with the learned potential PET-MAD, 64 runs (174 atoms): 3,056 to 6,190 s each on 4 vCPUs (AMD EPYC).", "r²SCAN relaxation, 128 runs (174 atoms): 103 to 1,002 s each on 16 vCPUs (AMD EPYC, Intel Xeon).", "HSE06 single point, 4 runs (174 atoms): 357 to 930 s each on 16 vCPUs (AMD EPYC, Intel Xeon)."]}